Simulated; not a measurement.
{"formula": "Dy", "space_group": "P6_3/mmc", "property": "the elastic constants, and the bulk, shear and Young's moduli", "method": {"name": "small strains, starting from the crystal as relaxed in BEEF-vdW", "program": "VASP 6.6.1", "run_in": "BEEF-vdW", "as_run": ["VASP strained the relaxed crystal, in BEEF-vdW."], "in_general": "The cell is strained slightly along each independent direction, its atoms are relaxed, and the elastic constants are read from the stresses, in the ground state's own method and magnetic order. The moduli are Hill's means for a dense polycrystal at 0 K. They say how a perfect crystal gives at first, and nothing of when it yields or breaks. Our DFT code, VASP or ABINIT gives the forces and stresses, and our own scripts fit the constants to them. Outside our DFT code they also relax the atoms, and they correct VASP's stress for its cutoff.", "caveats": ["Our PAW files hold the 4f electrons of Dy in the core, as those of a trivalent ion, so its 4f moments and levels are left out unless a method treats that shell by name."]}, "notes": ["VASP strained the relaxed crystal, in BEEF-vdW."], "values": {"bulk_modulus_in_GPa": 42, "shear_modulus_in_GPa": 26, "Young's_modulus_in_GPa": 64}, "structure": {"cell": {"a": 3.611, "c": 5.628}, "sites": [["Dy", "2c", "1/3", "2/3", 0.25]], "relaxed_in": "BEEF-vdW", "starting_structure": "a measured one from the Crystallography Open Database"}, "notes_on_the_results": {"notes": ["Elastic constants in GPa (atoms relaxed under strains of about 2%, x along a and y in the plane of a and b): C₁₁ = 72.8, C₁₂ = 22.4, C₁₃ = 26.6, C₃₃ = 86.7, C₄₄ = 25.3.", "A polycrystal, by Hill's mean: bulk modulus 42.4 GPa, shear modulus 25.6 GPa, Young's modulus 63.9 GPa, Poisson's ratio 0.25."]}, "run_times": {"this_calculation": ["The learned potential PET-OMat, finite-difference Hessian to precondition DFT's relaxation, 4 runs (2 atoms): 1 to 12 s each on 4 vCPUs (AMD EPYC), summing to 26 s.", "VASP, BEEF-vdW relaxation in a fixed cell for the elastic constants, 4 runs (2 atoms, 7,935 k-points): from 69 s (1 step) to 5.6 min (3 steps) on 16 vCPUs, summing to 12 min.", "Together these used 3.3 vCPU-hours."]}}